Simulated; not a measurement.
{"formula": "V3O2F5", "space_group": "Immm", "property": "orbital make-up of the electronic states", "method": {"name": "r²SCAN+U (U = 1 eV on V), with Löwdin's projections of the states", "program": "our DFT code", "known_error": "In our tests on eleven compounds of Cr to Ni, VASP's U, which acts on other orbitals than our DFT code's, gave the d states 1 to 9 points more of the valence edge, in one made the lowest empty state another band's, and moved the d states' centre up by up to 0.4 eV and the anion's p down by up to 0.6 in the five where those were compared, while another choice of orbitals often changes a share by 10 to 60% of itself."}, "notes": ["Our DFT code projects the states on free atoms' orbitals, made orthogonal by Löwdin's method, and our own script averages over energy, so counts and shares are approximate.", "A shell's centre is the mean energy of the middle 80% of its filled states, over all its element's atoms, and its marks are the means around their 10% and 90% points. Its count includes its share of the bonds, so a formally empty shell has one too.", "What a shell has below the lowest energy that is counted, as in the 2s bands of N, O and F, is left out, so its count can be short.", "Energies are from the valence-band top, and states are counted down to −12 eV. A shell may have gaps between its marks, so its centre is a mean and needn't be a level. Weight in a distant band can pull a mark far out, and the centre too.", "The U lowers the filled states of the shell that it acts on and raises the empty ones, so these figures depend on its size.", "The shares of the highest filled and the lowest empty state are means over any states that are degenerate with them. Those within 0.3 eV can differ, since a flatter band nearby can outweigh that state.", "The rest of the states lies in shells that aren't named, such as most elements' outer s, or in no orbital, as between the atoms. Most metals' empty p shells aren't projected on, so their neighbours' counts and shares take in part of that weight.", "The remaining notes are on the crystal's structure and ground state.", "In our tests on five chlorides and bromides, the gap in r²SCAN with a U was up to 1.5 eV too narrow. We have tested no fluoride, whose gap may be several eV too narrow.", "r²SCAN+U can choose the wrong magnetic order, or give one to a crystal that really has none."], "caution": "The crystal's structure or ground state is in some doubt; see the notes after the results.", "structure": {"cell": {"a": 6.278, "b": 7.371, "c": 13.608}, "sites": [["V", "4i", 0, 0, 0.1155], ["V", "8k", 0.25, 0.25, 0.25], ["O", "8m", 0.2249, 0, 0.2088], ["F", "4e", 0.1931, 0, 0], ["F", "8l", 0, 0.219, 0.3338], ["F", "8l", 0, 0.2775, 0.149]], "relaxed_in": "r²SCAN+U (U = 1 eV on V)", "starting_structure": "a calculated one from the Alexandria database"}, "values": {"filled_shells": {"V 3d": {"electrons_per_atom": 3.0, "centre_eV": -2.37, "lower_mark_eV": -6.4, "upper_mark_eV": -0.2}, "O 2p": {"electrons_per_atom": 5.0, "centre_eV": -3.82, "lower_mark_eV": -6.0, "upper_mark_eV": -2.3}, "F 2p": {"electrons_per_atom": 5.6, "centre_eV": -5.5, "lower_mark_eV": -6.6, "upper_mark_eV": -3.9}}, "shares_within_0.3_eV_of_the_valence_band_top_percent": {"V 3d": 83, "O 2p": 8, "F 2p": 8, "the rest": 1}, "shares_within_0.3_eV_of_the_conduction_band_bottom_percent": {"V 3d": 95, "F 2p": 2, "O 2p": 2}, "shares_of_the_highest_filled_state_percent": {"V 3d": 73, "O 2p": 17, "F 2p": 8, "the rest": 2}, "shares_of_the_lowest_empty_state_percent": {"V 3d": 100}}, "ground_state": {"method": "r²SCAN+U", "program": "our DFT code", "energy_above_hull_meV_per_atom": 115, "magnetic_order": "antiferromagnetic", "kind_of_order_is_decided_in_this_method": false}, "notes_on_the_results": {"notes": ["The remaining notes are on the crystal's structure and ground state.", "The magnetic order is undecided, since the lowest states are too close to rank with confidence.", "The gap depends on the order: in r²SCAN+U and on the same k-points, another state, with a net moment of 6.0 μB per formula unit, has a gap that is 0.14 eV narrower.", "The electrons with a U may settle in several states, and this is the lowest that a search found in this cell."]}, "run_times": {"this_property": ["Our DFT code, r²SCAN+U single point with density of states (40 atoms, 60 k-points, 288-point k-mesh for the density of states, spin-polarised): 2.5 min on 16 vCPUs (AMD EPYC)."]}}